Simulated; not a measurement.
{"material": "amorphous SiO₂/largely crystalline HfO₂ with an oxide layer of 75% Dy and 25% Ba", "family": "dipole layers between amorphous silica and largely crystalline hafnia", "design": {"dopant": "Dy", "codopant": "Ba", "share": 25}, "added_cations_1e14_per_cm2": {"Ba": 1.81, "Dy": 5.44}, "method": "Learned potentials made this structure. NEP89 quenched the two films, and PET-MAD relaxed them, and then, with every mass set to 25 u, melted the middle of the stack at 5000 K, held it at 3200 K for 4.5 ps, cooled it to 1400 K in 9 ps and then to 100 K, and relaxed it. r²SCAN in our DFT code at 500 eV (PAW, Γ point, dipole correction) then relaxed it for up to 12 steps, towards 0.12 eV/Å. Atoms tagged 0 stayed where the potentials put them, and those tagged 2 moved as one body. The undoped stacks' and crystalline oxides' values were calculated beforehand in our DFT code, with the same PAW files. A threshold shift is the vacuum step of a blank, which is the same stack with a layer of HfO₂, less this stack's. The learned potential is poor for open 4f shells, so it melted Y in place of Dy, and only the DFT relaxation tells the two apart. There Dy is trivalent, with its 4f electrons held in the core, so their levels are left out of the gap.", "check_against_measurements": "This method missed its check: for six elements, differences between mean shifts were 0.32 V off, where 0.25 was allowed and predicting no change gives 0.44. That supports a large change's direction, and not its size. The other quantities are unchecked. No measured shift was compared for Ba. Measured with Dy alone, in other stacks: about −0.25 V from a 1 nm cap, of which an unknown share reached the interface (Van Elshocht et al., Journal of Vacuum Science and Technology B 27, 209, 2009).", "limits": "There is no silicon channel, gate metal or fixed charge, and the layer was put at the interface by hand. The potentials have no explicit long-range electrostatics. PET-MAD's energies favour large dipoles more than r²SCAN's do, so it probably exaggerates differences between layers. The slab's free faces can set its gap. The melt's height is fixed by an assumed volume for each oxide, which the added thickness mostly repeats.", "note": "This is one small glass. Its step scatters from glass to glass by 0.6 to 1.2 V, depending on the layer, so only the mean of many is a prediction. A state's shares are as our DFT code divides it among the atoms, and another division would give other shares.", "caution": "Some of these results are doubtful; see the notes after them.", "zero_of_the_shifts": "The blank only adds HfO₂ to HfO₂, which should shift nothing, yet its vacuum step lies 0.26 ± 0.05 V from that of the stack with no layer, for an unknown cause. So the zero of these shifts is unsure by about that much, and those from the blank were mostly more negative than the measured ones.", "threshold_shift_of_all_cells_V": {"mean": -0.667, "standard_error": 0.075, "cells": 128, "mean_from_the_stack_with_no_layer": -0.402}, "r2SCAN": {"vacuum_step_hafnia_less_silica_eV": -1.027, "slab_gap_eV": 3.992, "highest_filled_state_shares": {"O": 0.93, "Si": 0.01, "Hf": 0.0, "Dy": 0.05, "Ba": 0.0}, "lowest_empty_state_shares": {"O": 0.4, "Si": 0.0, "Hf": 0.6, "Dy": 0.0, "Ba": 0.0}, "threshold_shift_V": -0.075, "largest_force_left_eV_per_angstrom": 0.707, "dopants": {"Ba": {"effective_coordination_number": 4.99, "oxygen_bond_angstrom": 2.658, "share_of_its_oxygens_on_Si": 0.45, "share_of_its_oxygens_on_Hf": 0.45}, "Dy": {"effective_coordination_number": 5.05, "oxygen_bond_angstrom": 2.269, "share_of_its_oxygens_on_Si": 0.48, "share_of_its_oxygens_on_Hf": 0.52}}, "Si_O_Si_bridges": 42, "oxygens_on_one_Si": 12, "O_O_bonds": 0}, "structure_from_the_learned_potentials": {"cell_angstrom": [10.5, 10.5, 29.0], "elements": "O Si O Si O O Si Si O Si O Si O O O O Si O O O O Si Si O O O Si O O O O O Si O O O O Si O O O O Si O O Si Si Si O O O Si O O Si O O O O O O Si Si O O O O O Si Si Si Si O O O O O Hf O Hf O Hf O O O O Hf O O O Hf O O O Hf Hf O O O O O Hf O O O Hf O O O O O Hf Hf Hf Hf Hf Hf O O Hf O O O O Hf Hf O Hf O O Hf O Hf O O O O Hf Hf Hf O O O O O Dy Ba O Dy O Dy O O O Dy Ba O O O Dy O Dy O", "tags": "1100011110000011101010000110011010101000100101000000110010011111111111001212111211112212122112111112212212221221121221222122121222221111221212111111111111111111111", "positions_angstrom": [[2.358, 3.809, 14.305], [7.071, 3.963, 10.732], [5.775, 4.204, 5.354], [0.482, 7.724, 5.997], [7.397, 4.171, 7.364], [3.024, 3.68, 9.738], [5.44, 0.2, 10.421], [10.226, 0.887, 13.35], [6.472, 3.206, 12.055], [7.151, 4.893, 5.917], [1.87, 5.605, 8.233], [2.647, 4.184, 8.243], [4.549, 8.046, 6.255], [10.038, 4.964, 7.229], [7.072, 2.902, 9.481], [6.24, 5.354, 10.454], [5.915, 6.761, 9.725], [0.224, 9.252, 5.453], [7.292, 7.774, 9.732], [6.677, 8.81, 7.368], [5.849, 10.452, 11.951], [1.114, 0.074, 5.906], [10.056, 5.0, 5.598], [2.691, 8.866, 8.158], [0.391, 0.531, 7.274], [0.376, 5.456, 12.088], [3.273, 2.305, 10.567], [0.072, 7.45, 7.573], [1.223, 1.496, 5.124], [10.108, 6.021, 9.706], [1.886, 1.452, 10.375], [8.544, 4.627, 5.093], [3.305, 8.516, 9.718], [0.797, 4.043, 5.117], [3.324, 2.617, 12.154], [3.434, 2.932, 5.408], [6.755, 10.338, 9.469], [5.918, 7.465, 6.886], [4.088, 4.281, 7.508], [10.306, 6.548, 5.115], [5.947, 5.114, 16.326], [8.363, 1.619, 7.459], [0.286, 5.98, 8.253], [0.274, 3.542, 10.115], [2.669, 10.062, 5.959], [6.391, 3.241, 13.684], [9.507, 0.617, 8.081], [7.537, 9.067, 8.714], [5.611, 6.534, 8.178], [2.092, 7.518, 5.945], [8.942, 9.605, 8.186], [4.738, 3.371, 6.311], [10.298, 1.971, 12.085], [9.897, 1.066, 9.604], [7.131, 2.637, 7.848], [1.788, 3.089, 7.371], [6.649, 1.806, 14.417], [5.706, 2.26, 7.082], [6.842, 6.506, 5.949], [7.316, 4.454, 14.186], [4.163, 9.838, 9.987], [0.348, 1.979, 10.56], [7.403, 5.417, 15.535], [4.494, 7.386, 10.19], [8.692, 4.804, 16.325], [2.1, 8.242, 10.692], [4.714, 1.678, 10.176], [3.548, 1.388, 14.632], [3.417, 2.714, 13.739], [10.102, 4.828, 10.859], [1.808, 2.898, 5.733], [3.081, 8.616, 6.593], [9.113, 9.652, 15.707], [2.073, 9.031, 23.903], [3.591, 6.301, 15.119], [5.573, 9.029, 23.899], [5.544, 5.318, 20.258], [1.881, 9.504, 18.099], [8.946, 8.068, 19.785], [3.824, 2.631, 23.465], [1.991, 0.084, 20.172], [7.165, 1.307, 19.623], [0.447, 5.874, 15.053], [7.57, 3.205, 19.004], [3.826, 4.101, 22.074], [7.325, 4.1, 22.083], [5.787, 4.218, 18.463], [2.082, 6.588, 23.847], [2.415, 7.972, 19.364], [0.323, 4.104, 22.086], [7.323, 2.627, 23.47], [3.864, 5.338, 18.168], [5.55, 7.76, 19.287], [9.073, 6.587, 23.854], [1.804, 4.247, 18.737], [0.41, 1.457, 19.77], [4.804, 3.614, 14.107], [7.358, 0.787, 17.598], [2.4, 2.487, 19.438], [2.077, 3.779, 23.895], [7.327, 1.374, 21.883], [3.916, 6.702, 19.782], [3.832, 6.629, 21.889], [0.316, 1.378, 21.888], [0.276, 5.599, 18.219], [5.576, 5.218, 22.371], [0.321, 9.349, 22.089], [7.326, 6.627, 21.892], [9.094, 5.543, 20.232], [3.822, 9.349, 22.082], [9.071, 3.778, 23.903], [9.059, 4.395, 18.352], [3.806, 4.566, 15.966], [3.825, 7.88, 23.476], [3.884, 1.126, 19.723], [0.323, 7.882, 23.483], [9.073, 5.219, 22.379], [5.638, 0.093, 20.255], [5.575, 1.335, 23.835], [7.324, 7.879, 23.479], [3.822, 1.374, 21.883], [0.058, 3.373, 19.491], [7.326, 9.346, 22.085], [5.575, 6.585, 23.849], [9.242, 0.822, 16.699], [0.322, 2.631, 23.473], [5.263, 9.749, 14.995], [5.574, 10.463, 22.366], [0.325, 6.63, 21.897], [9.071, 9.03, 23.907], [2.072, 10.466, 22.372], [5.571, 3.777, 23.896], [0.165, 7.045, 19.637], [3.763, 0.141, 17.953], [9.05, 0.667, 20.132], [2.109, 5.528, 20.267], [2.072, 1.339, 23.84], [9.072, 10.466, 22.373], [7.355, 6.944, 19.867], [2.076, 5.22, 22.373], [0.37, 0.446, 17.964], [9.07, 1.336, 23.846], [9.733, 2.756, 17.2], [2.025, 3.957, 16.788], [7.56, 6.981, 15.261], [7.006, 10.246, 13.683], [5.462, 7.744, 16.542], [1.202, 0.288, 13.414], [2.804, 9.695, 14.227], [9.073, 10.321, 12.928], [0.16, 3.79, 15.486], [8.556, 4.449, 11.132], [5.313, 2.508, 19.535], [1.326, 8.092, 13.764], [1.918, 6.059, 13.564], [10.387, 8.401, 11.483], [0.327, 8.2, 17.942], [2.079, 9.166, 16.173], [4.807, 3.036, 17.033], [0.04, 7.934, 15.715], [9.866, 1.693, 14.765], [5.155, 1.048, 16.291], [7.343, 5.695, 18.337]]}, "structure_after_r2SCAN": {"cell_angstrom": [10.5, 10.5, 29.0], "elements": "O Si O Si O O Si Si O Si O Si O O O O Si O O O O Si Si O O O Si O O O O O Si O O O O Si O O O O Si O O Si Si Si O O O Si O O Si O O O O O O Si Si O O O O O Si Si Si Si O O O O O Hf O Hf O Hf O O O O Hf O O O Hf O O O Hf Hf O O O O O Hf O O O Hf O O O O O Hf Hf Hf Hf Hf Hf O O Hf O O O O Hf Hf O Hf O O Hf O Hf O O O O Hf Hf Hf O O O O O Dy Ba O Dy O Dy O O O Dy Ba O O O Dy O Dy O", "tags": "1100011110000011101010000110011010101000100101000000110010011111111111001212111211112212122112111112212212221221121221222122121222221111221212111111111111111111111", "positions_angstrom": [[2.372, 4.324, 13.817], [7.083, 3.963, 10.66], [5.775, 4.204, 5.354], [0.482, 7.724, 5.997], [7.397, 4.171, 7.364], [3.063, 3.715, 9.729], [5.405, 0.158, 10.451], [10.117, 1.292, 13.113], [6.491, 3.204, 11.952], [7.151, 4.893, 5.917], [1.87, 5.605, 8.233], [2.647, 4.184, 8.243], [4.549, 8.046, 6.255], [10.038, 4.964, 7.229], [7.068, 2.866, 9.455], [6.24, 5.343, 10.412], [5.96, 6.757, 9.713], [0.224, 9.252, 5.453], [7.342, 7.752, 9.703], [6.677, 8.81, 7.368], [5.885, 10.501, 11.958], [1.114, 0.074, 5.906], [10.056, 5.0, 5.598], [2.691, 8.866, 8.158], [0.391, 0.531, 7.274], [0.308, 5.287, 12.143], [3.302, 2.284, 10.447], [0.072, 7.45, 7.573], [1.223, 1.496, 5.124], [10.149, 6.11, 9.723], [1.868, 1.502, 10.207], [8.544, 4.627, 5.093], [3.308, 8.431, 9.74], [0.797, 4.043, 5.117], [3.369, 2.51, 12.027], [3.434, 2.932, 5.408], [6.697, 10.283, 9.46], [5.918, 7.465, 6.886], [4.088, 4.281, 7.508], [10.306, 6.548, 5.115], [5.76, 5.741, 15.797], [8.363, 1.619, 7.459], [0.286, 5.98, 8.253], [0.3, 3.682, 9.848], [2.669, 10.062, 5.959], [6.403, 3.485, 13.551], [9.507, 0.617, 8.081], [7.537, 9.067, 8.714], [5.611, 6.534, 8.178], [2.092, 7.518, 5.945], [8.942, 9.605, 8.186], [4.738, 3.371, 6.311], [10.24, 2.299, 11.815], [9.911, 1.079, 9.577], [7.131, 2.637, 7.848], [1.788, 3.089, 7.371], [6.734, 2.132, 14.396], [5.706, 2.26, 7.082], [6.842, 6.506, 5.949], [7.221, 4.877, 13.834], [4.051, 9.795, 10.167], [0.373, 2.147, 10.359], [7.126, 6.143, 14.917], [4.554, 7.391, 10.188], [8.516, 5.918, 15.72], [2.11, 7.959, 10.67], [4.7, 1.608, 10.018], [3.322, 1.881, 14.595], [3.357, 3.066, 13.518], [10.104, 4.855, 10.803], [1.808, 2.898, 5.733], [3.081, 8.616, 6.593], [8.727, 10.276, 15.363], [1.81, 9.803, 23.395], [3.451, 6.851, 14.544], [5.31, 9.8, 23.39], [5.277, 6.089, 19.761], [1.629, 10.264, 17.678], [8.669, 8.841, 19.305], [3.561, 3.403, 22.957], [1.722, 0.864, 19.668], [6.915, 2.125, 19.177], [0.416, 6.61, 14.54], [7.321, 4.004, 18.449], [3.563, 4.873, 21.566], [7.062, 4.871, 21.575], [5.532, 4.963, 17.99], [1.819, 7.36, 23.339], [2.126, 8.73, 18.932], [0.06, 4.876, 21.578], [7.06, 3.398, 22.961], [3.596, 6.1, 17.638], [5.247, 8.526, 18.85], [8.81, 7.359, 23.346], [1.509, 5.017, 18.172], [0.149, 2.238, 19.259], [4.794, 3.874, 13.847], [7.096, 1.518, 17.225], [2.116, 3.295, 18.973], [1.814, 4.551, 23.386], [7.064, 2.146, 21.375], [3.627, 7.436, 19.299], [3.568, 7.401, 21.38], [0.053, 2.15, 21.38], [0.016, 6.41, 17.689], [5.313, 5.99, 21.863], [0.058, 10.121, 21.581], [7.063, 7.399, 21.384], [8.818, 6.308, 19.695], [3.559, 10.121, 21.574], [8.808, 4.55, 23.394], [8.768, 5.232, 17.704], [3.568, 5.13, 15.478], [3.562, 8.652, 22.967], [3.62, 1.95, 19.247], [0.06, 8.654, 22.974], [8.81, 5.991, 21.87], [5.374, 0.897, 19.759], [5.312, 2.107, 23.327], [7.06, 8.651, 22.971], [3.559, 2.146, 21.375], [-0.251, 4.106, 18.788], [7.062, 10.118, 21.576], [5.312, 7.357, 23.34], [8.934, 1.582, 16.205], [0.059, 3.403, 22.965], [5.087, 10.294, 14.821], [5.311, 11.235, 21.858], [0.062, 7.402, 21.389], [8.808, 9.802, 23.399], [1.809, 11.238, 21.863], [5.308, 4.549, 23.387], [-0.118, 7.815, 19.149], [3.495, 0.866, 17.549], [8.804, 1.452, 19.658], [1.839, 6.256, 19.755], [1.808, 2.111, 23.331], [8.809, 11.238, 21.864], [7.078, 7.72, 19.363], [1.813, 5.992, 21.864], [0.11, 1.278, 17.431], [8.806, 2.108, 23.338], [9.247, 3.616, 16.472], [1.699, 4.678, 16.227], [7.019, 7.656, 14.392], [7.075, 10.236, 13.77], [5.048, 8.261, 16.176], [1.12, 0.811, 13.289], [2.816, 10.243, 13.92], [9.066, 10.622, 12.686], [-0.125, 4.561, 14.771], [8.565, 4.461, 10.988], [5.082, 3.317, 19.143], [1.274, 8.723, 13.289], [1.897, 6.706, 12.975], [10.387, 9.045, 11.077], [0.059, 9.016, 17.484], [2.0, 9.655, 15.814], [4.531, 3.719, 16.658], [0.011, 8.607, 15.254], [9.682, 2.247, 14.362], [5.054, 1.638, 16.033], [7.035, 6.511, 17.799]]}, "notes_on_the_results": {"known_limit": "Where our DFT code holds a lanthanide's 4f shell in the core, it uses pslibrary's PAW files with an added f projector. That projector was set by agreement with VASP, so a repeat in VASP isn't wholly independent. "}, "run_times": ["melt and quench of 2 cells with the learned potential PET-MAD, 64 runs (163 atoms): 2,041 to 4,757 s each on 4 vCPUs (AMD EPYC, Intel Xeon).", "r²SCAN relaxation in our DFT code, 128 runs (163 atoms): 119 to 1,450 s each on 16 vCPUs (AMD EPYC, Intel Xeon).", "HSE06 single point in our DFT code, 4 runs (163 atoms): 458 to 1,595 s each on 16 vCPUs (AMD EPYC, Intel Xeon)."]}